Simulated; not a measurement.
{"formula": "YZrS3", "space_group": "Pnma", "property": "altermagnetism and spin splitting", "method": {"name": "r²SCAN", "program": "dft", "known_error": "Its classing of a given order agreed with a second analysis for all 137 antiferromagnets in our tests, so it is as sure as the calculated order and structure."}, "notes": ["The remaining notes are on the crystal's structure and ground state.", "r²SCAN can give a metal moments that are too large, or that the real one lacks, and can choose the wrong order."], "structure": {"cell": {"a": 7.034, "b": 3.725, "c": 15.3}, "sites": [["Y", "4c", 0.1211, 0.25, 0.1941], ["Zr", "4c", 0.2611, 0.25, 0.9546], ["S", "4c", 0.1703, 0.25, 0.7845], ["S", "4c", 0.3821, 0.25, 0.5622], ["S", "4c", 0.5031, 0.25, 0.0969]], "relaxed_in": "r²SCAN", "starting_structure": "a calculated one from the Alexandria database"}, "values": {"is_altermagnet": false, "largest_spin_moment_within_a_sphere_μB": 0.33, "best_other_order_less_best_altermagnet_meV_per_magnetic_atom": -12}, "ground_state": {"method": "r²SCAN", "program": "dft", "energy_above_hull_meV_per_atom": 57, "magnetic_order": "antiferromagnetic"}, "notes_on_the_results": {"notes": ["In the calculated order, spins are parallel out to 3.72 Å, and opposed in all of the Zr–Zr pairs at 4.09 Å and in none at 4.35 Å. The real crystal's pattern can be another.", "It isn't an altermagnet, since a translation takes one spin's atoms to the other's, which makes the two spins' bands the same at every k-point. Of the orders that were searched, the best altermagnet lies 12 meV per Zr higher. That compares the best order of each sort on the structure and k-points of the search's rougher runs, and so leaves out what each gains by relaxing."]}}